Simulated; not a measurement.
{"formula": "IrPd2Pt", "space_group": "P4mm", "property": "magnetic ordering temperature, exchange couplings and magnons", "method": {"name": "r²SCAN linear response, with a classical Monte Carlo", "program": "The DFT code and UppASD 6.0.2"}, "notes": ["The spins are turned slightly, with all the electrons free to relax, and the energy is mapped on E = −Σ J e·e over pairs of unit vectors, so a positive J favours parallel spins.", "The Curie–Weiss temperature is much rougher than an ordering temperature, and can have the wrong sign where couplings compete.", "A coupling's neighbours are the number of such pairs that an atom of its first site has, on average.", "An element's sites are numbered as they come in the structure.", "The values leave out spin–orbit coupling.", "The remaining notes are on the crystal's structure and ground state.", "The magnetic orders were compared without spin–orbit coupling, which is strong on Ir, and can change which is lowest."], "caution": "Some of these results are doubtful; see the notes after them.", "values": {"curie_temperature_K": 124, "mean_field_temperature_K": 159, "curie_weiss_temperature_K": 159, "model_keeps_the_order": true, "magnon_bandwidth_meV": 154, "spin_wave_stiffness_meV_Å2": 367, "exchange_stiffness_pJ_per_m": 2.4, "mean_spins_with_what_they_induce_μB": {"Ir": 0.97}, "chief_couplings": [{"pair": "Ir–Ir", "distance_Å": 2.76, "neighbours": 4, "J_meV": 6.89}, {"pair": "Ir–Ir", "distance_Å": 3.91, "neighbours": 4, "J_meV": 1.61}, {"pair": "Ir–Ir", "distance_Å": 5.53, "neighbours": 4, "J_meV": -0.53}, {"pair": "Ir–Ir", "distance_Å": 6.18, "neighbours": 8, "J_meV": 0.37}, {"pair": "Ir–Ir", "distance_Å": 7.76, "neighbours": 2, "J_meV": 0.55}, {"pair": "Ir–Ir", "distance_Å": 8.29, "neighbours": 4, "J_meV": -0.47}, {"pair": "Ir–Ir", "distance_Å": 11.02, "neighbours": 8, "J_meV": 0.39}]}, "structure": {"cell": {"a": 2.764, "c": 7.763}, "sites": [["Ir", "1a", 0, 0, 0], ["Pd", "1a", 0, 0, 0.5004], ["Pd", "1b", 0.5, 0.5, 0.7567], ["Pt", "1b", 0.5, 0.5, 0.2428]], "relaxed_in": "r²SCAN", "starting_structure": "a calculated one from the Alexandria database"}, "ground_state": {"method": "r²SCAN", "program": "dft", "energy_above_hull_meV_per_atom": 88, "magnetic_order": "ferromagnetic", "kind_of_order_is_decided_in_this_method": false}, "notes_on_the_results": {"notes": ["In this calculation it is a metal. The moments on Pd1 (0.19 μB), Pd2 (0.16 μB) and Pt (0.18 μB) count as induced, and not as spins. Induced moments are by Hirshfeld's partitioning.", "All of one atom's couplings add up to: Ir +41.0 meV. The model fades them out between 12 and 24 Å, and each sum is of the faded ones, though the chief couplings are given whole.", "In the model this order is stable against every small turn, so no spiral, canting or other order lies lower.", "Moments this small change their size as they turn, which the model leaves out, so the temperatures may be wrong by a factor of two or more.", "The magnons are from linear spin-wave theory without anisotropy. Their stiffness is the geometric mean of three principal values that run from 300 to 540 meV Å². The higher magnons would be broadened by the electrons' spin flips. The model holds these small moments at a fixed size, so its magnons may be far off.", "The response is on a k-mesh of 1,600 points, with a smearing of 0.1 eV.", "A metal's distant couplings converge slowly. In our test on 142 metals of up to 16 atoms, by the force theorem, a k-mesh 1.5 times as fine, with the couplings faded out by 36 Å, changed the mean-field temperature by a median 1%. It changed those stiffnesses and magnon speeds that we would give as values by a median 3%, and one in ten by over 14%, and it reversed the order's stability against small turns in 9 of the metals.", "The remaining notes are on the crystal's structure and ground state.", "The magnetic order is undecided, since the lowest states are too close to rank with confidence. DFT often gives a metal weak moments that the real one lacks, so this one's may not be real.", "Spin–orbit coupling takes the ground state's largest spin moment from 0.43 to 0.09 μB."]}, "run_times": {"this_property": ["r²SCAN single point (4 atoms, 256 k-points, spin-polarised, light settings): 16 s on 4 vCPUs (Intel Xeon).", "r²SCAN single point with exchange couplings (4 atoms, 1,600 k-points, spin-polarised): 19 min on 4 vCPUs (Intel Xeon).", "UppASD, classical Heisenberg Monte Carlo temperature scan with the model's ground state and spin waves (1 spin and 483 couplings per cell, supercells of some thousands of spins): 7.3 min on 2 vCPUs (AMD EPYC).", "Together these used 92 vCPU-minutes."]}}